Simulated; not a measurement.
{"formula": "TaPd4Au3", "space_group": "C2/m", "property": "Mössbauer parameters", "of": {"nucleus": "197Au"}, "method": {"name": "r²SCAN", "program": "dft", "known_error": "Those of linear gold(I) were 11 to 38% too small, and those of square-planar gold(III) up to 1.9 mm/s off, most of all where the measured one is near zero."}, "notes": ["Spin–orbit coupling is left out, which can move the gradients at and beside Ta and Au. In our tests it moved some heavy elements' by next to nothing, and Bi's in Bi₂Se₃ by over half."], "values": {"sites": {"Au1": {"isomer_shift_mm_per_s": null, "quadrupole_splitting_mm_per_s": -0.59, "Vzz_1e21_V_per_m2": -5.38, "asymmetry": 0.48, "Vzz_axis": "at 29° to its shortest bond (to Pd)"}, "Au2": {"isomer_shift_mm_per_s": null, "quadrupole_splitting_mm_per_s": -1.09, "Vzz_1e21_V_per_m2": -10.3, "asymmetry": 0.03, "Vzz_axis": "at 45° to its shortest bond (to Pd)"}}}, "structure": {"cell": {"a": 8.878, "b": 4.015, "c": 8.088, "beta": 117.51}, "sites": [["Ta", "2a", 0, 0, 0], ["Pd", "4i", 0.2437, 0, 0.3657], ["Pd", "4i", 0.2527, 0, 0.879], ["Au", "2c", 0, 0, 0.5], ["Au", "4i", 0.4986, 0, 0.7545]], "relaxed_in": "r²SCAN", "starting_structure": "a calculated one from the Alexandria database"}, "ground_state": {"method": "r²SCAN", "program": "dft", "energy_above_hull_meV_per_atom": 9, "magnetic_order": "none"}, "notes_on_the_results": {"notes": ["The parameters are for atoms at rest. Velocities are for the γ ray of 77.3 keV. The splitting has the sign of eQVzz, for the ground level's tabulated quadrupole moment Q of +547 mb (Stone, IAEA, INDC(NDS)-0833, 2021). A site's number counts its element's sites in the structure's order.", "At Au1 the isomer shift comes out as +0.76 mm/s.", "At Au2 the isomer shift comes out as +2.42 mm/s.", "By Löwdin's projections in the DFT code, Au1's d orbitals hold 9.74 electrons, and dxy + dx²−y² − (dxz + dyz)/2 − dz² is 0.00, with z along the axis of Vzz; Au2's d orbitals hold 9.63 electrons, and dxy + dx²−y² − (dxz + dyz)/2 − dz² is −0.06, with z along the axis of Vzz. These counts move charge from anions to cations, so they compare only between sites with like neighbours, and to about 0.03 electron. A positive imbalance makes Vzz more positive, but uneven p orbitals, which aren't counted, often outweigh it.", "The isomer shift is against a source in Pt, from the density at the nucleus by a straight line that is fitted to the measured shifts of 12 sites. It misses those by nearly a fifth of their range, so the shift isn't given as a value."]}, "run_times": {"this_property": ["r²SCAN single point with electric field gradients (8 atoms, 3,200 k-points): 66 s on 16 vCPUs (Intel Xeon).", "r²SCAN single point with electric field gradients on a coarser k-mesh as a check (8 atoms, 1,728 k-points): 2.4 min on 4 vCPUs (Intel Xeon).", "r²SCAN single point (8 atoms, 720 k-points): 19 s on 16 vCPUs (AMD EPYC).", "Together these used 32 vCPU-minutes."]}}